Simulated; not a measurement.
{"formula": "Sr4Cu2O7", "space_group": "P2_1/c", "property": "point defect", "of": {"defect": "Sr on Cu's site"}, "method": {"name": "r²SCAN supercell at one k-point, searched from several starting structures in PBEsol, corrected for its size, and set against HSE06's band edges", "program": "VASP 6.6.1, with our DFT code for the band edges and the permittivity, and pydefect 0.10.1 for the correction"}, "notes": ["Charges from +3 to −1 were calculated, in a supercell of 104 atoms whose images lie 10.9 Å apart. There, at one mean-value k-point, away from Γ, VASP relaxed 19 defect structures with PBEsol, and then, with r²SCAN, the best at each charge that the defect held. A relaxation stops, often at its first step in the second functional, once it is predicted to gain under 4 meV more in the first or 8 meV in the second, and that gain is counted. One that runs out of steps may have up to 50 meV left. The size correction (after Kumagai and Oba) uses a static permittivity of 11.6 to 16.5 by axis.", "This Sr has no valence electron left to give once the defect's charge is −1, so at +1 the further holes are on the host's atoms. Only the nearest neighbours are listed, so longer bonds may be left out.", "The remaining notes are on the crystal's structure and ground state.", "In our tests on oxides and fluorides of Cu or Ag that is beyond divalent, the gap in r²SCAN was typically 45 to 65% narrower than HSE06's, which may itself be too wide."], "caution": "Some of these results are doubtful; see the notes after them.", "structure": {"cell": {"a": 6.711, "b": 5.449, "c": 10.74, "beta": 113.7}, "sites": [["Sr", "4e", 0.2876, 0.2247, 0.2051], ["Sr", "4e", 0.2876, 0.7339, 0.4397], ["Cu", "4e", 0.0006, 0.2437, 0.3831], ["O", "2a", 0, 0, 0], ["O", "4e", 0.0007, 0.5066, 0.7749], ["O", "4e", 0.3081, 0.7277, 0.1892], ["O", "4e", 0.3092, 0.2361, 0.4646]], "relaxed_in": "r²SCAN", "starting_structure": "a calculated one from the Materials Project"}, "values": {"stable_charges": null, "transition_levels": null, "formation_energy_with_fermi_level_at_valence_band_top_eV": null, "formation_energy_with_fermi_level_in_mid_gap_eV": null}, "ground_state": {"method": "r²SCAN", "program": "our DFT code", "energy_above_hull_meV_per_atom": 0, "magnetic_order": "none"}, "notes_on_the_results": {"notes": ["The band edges are HSE06's, by our DFT code, 2.2 eV apart. Aligned by the mean electrostatic potential, HSE06's valence-band top lies 0.77 eV below r²SCAN's, and its conduction-band bottom 0.35 eV above r²SCAN's, whose gap is 1.05 eV with the supercell's settings. Unless it is said below, a deep level stays put while those edges move, so its depth changes by that edge's shift.", "The defect's levels aren't settled, since at a charge of +3 a run didn't finish or didn't settle.", "The study goes on without counting those runs of the defect, so none of the numbers below is settled. That leaves no calculated state at a charge of +3, though one there may be stable. It may lie far lower, so any formation energy below may be far too high, and any charge beyond those that were calculated is a guess. As the Fermi level rises through the gap, the defect's charge goes from +1 to 0, then −1. (+1/0) lies 1.53 eV above the valence-band top and 0.65 eV below the conduction-band bottom: its electron traps itself on a single Cu (one with 5 O neighbours). That comes from the closed shell's own orbital, counted from the band edge, which avoids the self-interaction that spreads such a carrier. This level moves with that edge, so HSE06's shift is no part of its depth. In our tests an electron that spreads this far over its neighbours came out up to 1 eV deeper than in HSE06, where that charge often wasn't stable. (0/−1) lies 1.71 eV above the valence-band top and 0.46 eV below the conduction-band bottom. A missing state could only deepen the acceptor level.", "At a charge of −1, it has 4 O at 2.19 to 2.33 Å, where Cu had 5 O at 1.79 to 2.17 Å (of which 1 O is now 2.77 Å away), and lies 0.7 Å off the site. At a charge of +1, it has 5 O at 2.26 to 2.39 Å, where Cu had 5 O at 1.79 to 2.17 Å, and lies 0.4 Å off the site, and one O atom has moved 2.4 Å off its site, and two O have formed a bond of 1.49 Å. At a charge of 0 the defect has the trapped electron. 35% of its orbital is on one Cu, with 39% in all on four O and 7% on another Cu, up to 5.6 Å away. The first Cu's 5 bonds to O, of 1.83 to 2.17 Å, change by between −0.04 and +0.07 Å.", "Formation energy, not settled: 3.12 eV with the Fermi level in mid-gap (2.04 eV at the valence-band top and 3.10 eV at the conduction-band bottom), with chemical potentials, counted from the elements at 0 K, of −5.19 eV for Sr and −1.24 eV for Cu, in equilibrium with solid Sr₂CuO₃ from the Materials Project and solid SrO from the Materials Project. By these energies the crystal can't form from O₂ at 1000 K and 1 bar (−1.10 eV for O), so the growth that needs the least of that gas is taken, whether or not it is the best. Under the conditions that favour it least, it costs 0.45 eV more.", "At a charge of +3 at least one starting structure didn't settle, or rearranged the whole cell, and is left out.", "These further numbers aren't settled. The distortion that traps the electron costs 0.33 eV, so that its light would peak at 1.20 eV."], "on_the_method": {"known_error": "This sort of defect wasn't checked systematically, but donors' levels deeper than 0.1 eV were 0.4 eV from measured ones on average, and anion vacancies' 0.6 eV; formation energies were 0.5 eV off for Schottky and Frenkel pairs, nearly all in halides, and a like calculation of neutral oxygen vacancies was 0.8 eV off."}}, "run_times": {"this_property": ["Our DFT code, r²SCAN single point (26 atoms, 36 k-points): 17 s on 4 vCPUs (AMD EPYC).", "Our DFT code, HSE06 single point with band energies (26 atoms, 50 k-points, bands at 5 k-points): 6.5 min on 16 vCPUs (AMD EPYC).", "Our DFT code, r²SCAN single point with band energies (26 atoms, 64 k-points, bands at 4 k-points): 11 s on 16 vCPUs (Intel Xeon).", "Our DFT code, r²SCAN DFPT Γ-point phonons, permittivity and Born charges with their ground state (26 atoms, 72 k-points, further k-points of its own for the field's response): 2.9 min on 16 vCPUs (AMD EPYC).", "pydefect, finite-size charge corrections, 25 runs: 2 to 9 s each on 4 vCPUs, summing to 73 s.", "Its runs, timed or not, include those on the perfect crystal, and any on an element, but not those behind its hull of competing phases."]}}